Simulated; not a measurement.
{"formula": "LaY2Si4", "space_group": "Immm", "property": "Bader charges", "method": {"name": "r²SCAN, with Bader's analysis of the density", "program": "our DFT code", "known_error": "In our tests on over 100 crystals, our DFT code's and VASP's mean charges of an element differed by 0.01 e in the median, and by about 0.3 e at most, in perchlorates, where our DFT code's match a calculation with all the electrons."}, "notes": ["Sites are numbered by element in the order of the structure's list, and are given only where an element's atoms differ by 0.05 e or more.", "A Bader charge is not an oxidation state: in a salt it's usually smaller, and in an alloy it also counts how the atoms share the space.", "Our own script averages the atoms' charges, and gives any maximum of the density on a bond between two like atoms of a non-metal or metalloid to those atoms.", "Electrons between the atoms, as in an electride, count as an atom's unless the density has a maximum there."], "values": {"mean_charges_e": {"La": 1.34, "Y": 1.53, "Si": -1.1}, "charges_of_unlike_sites_e": {"Si1": -0.93, "Si2": -1.27}, "mean_basin_volumes_Å3": {"La": 22.1, "Y": 16.9, "Si": 23.8}}, "structure": {"cell": {"a": 3.911, "b": 4.393, "c": 17.606}, "sites": [["La", "2a", 0, 0, 0], ["Y", "4j", 0.5, 0, 0.1829], ["Si", "4i", 0, 0, 0.4322], ["Si", "4j", 0.5, 0, 0.3503]], "relaxed_in": "r²SCAN", "starting_structure": "a calculated one from the Alexandria database"}, "ground_state": {"method": "r²SCAN", "program": "our DFT code", "energy_above_hull_meV_per_atom": 0, "magnetic_order": "none"}, "run_times": {"this_property": ["Our DFT code, r²SCAN single point with Bader charges (7 atoms, 640 k-points): 21 s on 4 vCPUs (AMD EPYC)."]}}